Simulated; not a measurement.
{"formula": "BaCa4Cu2N4", "space_group": "P4/ncc", "property": "lattice thermal conductivity", "of": {"temperature_K": 300}, "method": {"name": "the phonons' Boltzmann equation with three-phonon, four-phonon and isotope scattering, and wave-like tunnelling between branches, on forces from r²SCAN", "program": "The DFT code, phono3py 4.13 and FourPhonon 1.3, with our own scripts for the force constants", "known_error": "In our test of r²SCAN near 300 K on 44 crystals that are bonded in three dimensions, it lay typically 13% above single crystals' measured values and 50% above polycrystals', and one in ten was off by a factor of 2."}, "notes": ["The conductivity is a mean over directions, for the perfect lattice as it is at 0 K, whether or not that survives to this temperature.", "The force constants were fitted to the forces in 32 randomly displaced supercells, with Born charges found by perturbation theory with r²SCAN.", "The strongest bonds set the cubic forces' share, which says little of a loosely held atom.", "The carriers' medians are weighted by the heat that each mode carries, and that of the free path needn't be the product of the other two. These medians follow whichever modes still carry the heat, so more scattering can raise them.", "Branches are counted from the lowest at each wavevector.", "The phonons' mesh has 75 wavevectors, and a listed mode's share of the heat is that of all its equivalent wavevectors together. The modes nearest Γ also stand for the longer waves that the mesh misses, so their shares, and those of the lowest frequencies, depend on the mesh.", "Tunnelling between branches is in the conductivity, and is left out of the shares of the heat and of the medians.", "Wavevectors q are in the reciprocal axes of the conventional cell."], "caution": "The crystal's structure or ground state is in some doubt; see the notes after the results.", "values": {"conductivity_W_per_m_K": 3.9, "conductivity_by_axis_W_per_m_K": {"a": 3.5, "b": 3.5, "c": 4.6}, "isotopically_pure_conductivity_W_per_m_K": 4.0, "conductivity_in_100_nm_grains_W_per_m_K": 2.7, "conductivity_by_axis_within_one_100_nm_grain_W_per_m_K": {"a": 2.3, "b": 2.3, "c": 3.5}, "frequency_below_which_heat_is_carried_in_100_nm_grains_cm-1": {"50%": 77, "90%": 200}, "percent_of_heat_by_the_lowest_three_branches_in_100_nm_grains": 33, "lattice_thermal_diffusivity_mm2_per_s": 2.1, "isochoric_heat_capacity_MJ_per_m3_K": 1.85, "heat_carriers": {"median_free_path_nm": 27, "median_speed_km_per_s": 2.4, "median_lifetime_ps": 13, "percent_of_heat_capacity_that_carries_half_the_heat": 1.1}, "frequency_below_which_heat_is_carried_cm-1": {"50%": 51, "90%": 156}, "percent_of_heat_by_frequency_cm-1": {"0 to 25": 17, "25 to 50": 32, "50 to 75": 15, "75 to 100": 8, "100 to 125": 7, "125 to 150": 10, "150 to 175": 4, "175 to 200": 1, "200 to 225": 1, "225 to 250": 1, "over 250": 4}, "percent_of_heat_by_branch": {"1": 28, "2": 15, "3": 7, "4": 3, "5": 3, "6": 3, "7 to 132": 41}, "modes_that_carry_the_most_heat": [{"branch": 1, "at": "q = (1/5, 0, 0)", "equivalent_wavevectors": 4, "frequency_cm-1": 22, "speed_km_per_s": 2.6, "lifetime_ps": 100, "percent_of_heat": 9.4}, {"branch": 1, "at": "q = (1/5, 0, 1/3)", "equivalent_wavevectors": 8, "frequency_cm-1": 34, "speed_km_per_s": 2.8, "lifetime_ps": 27, "percent_of_heat": 5.3}, {"branch": 2, "at": "q = (1/5, 0, 0)", "equivalent_wavevectors": 4, "frequency_cm-1": 25, "speed_km_per_s": 3.0, "lifetime_ps": 41, "percent_of_heat": 5.0}, {"branch": 3, "at": "q = (1/5, 0, 0)", "equivalent_wavevectors": 4, "frequency_cm-1": 42, "speed_km_per_s": 4.6, "lifetime_ps": 14, "percent_of_heat": 4.0}, {"branch": 1, "at": "q = (1/5, 1/5, 0)", "equivalent_wavevectors": 4, "frequency_cm-1": 30, "speed_km_per_s": 2.6, "lifetime_ps": 51, "percent_of_heat": 4.0}, {"branch": 2, "at": "q = (0, 0, 1/3)", "equivalent_wavevectors": 2, "frequency_cm-1": 23, "speed_km_per_s": 2.5, "lifetime_ps": 72, "percent_of_heat": 3.7}, {"branch": 1, "at": "q = (0, 0, 1/3)", "equivalent_wavevectors": 2, "frequency_cm-1": 23, "speed_km_per_s": 2.5, "lifetime_ps": 72, "percent_of_heat": 3.7}, {"branch": 2, "at": "q = (1/5, 0, 1/3)", "equivalent_wavevectors": 8, "frequency_cm-1": 37, "speed_km_per_s": 2.5, "lifetime_ps": 16, "percent_of_heat": 2.4}], "heat_capacity_weighted_anharmonic_linewidth_percent_of_frequency": 1.5, "cubic_forces_at_classical_thermal_displacements_percent_of_harmonic": 19, "four_phonon_percent_of_heat_carrying_phonons_scattering": 5, "tunnelling_percent_of_conductivity": 10}, "structure": {"origin_choice": 2, "cell": {"a": 8.228, "c": 12.42}, "sites": [["Ba", "4c", 0.25, 0.25, 0.1555], ["Ca", "16g", 0.0839, 0.6306, 0.0877], ["Cu", "8f", 0.097, 0.903, 0.25], ["N", "16g", 0.0693, 0.6245, 0.8963]], "relaxed_in": "r²SCAN", "starting_structure": "a measured one from the Crystallography Open Database"}, "ground_state": {"method": "r²SCAN", "program": "dft", "energy_above_hull_meV_per_atom": 0, "magnetic_order": "none"}, "notes_on_the_results": {"notes": ["The conductivity would be 5% higher without four-phonon scattering, and unchanged in the relaxation-time approximation.", "Our own correction for the longest sound waves, which phono3py's mesh samples poorly, gives 16% of the conductivity.", "The grains' walls are taken to scatter every phonon. The conductivity in grains includes 0.40 W/(m K) of tunnelling, which was calculated again with the walls' scattering added to the modes' widths. The values by axis within one grain include tunnelling.", "Tunnelling isn't calculated again for the mean values without four-phonon scattering and with one isotope of each element, but is held at 0.40 W/(m K).", "By the fitted force constants, the lowest optical mode at Γ is 58 cm⁻¹, moving the atoms mostly along c, with 97% of its kinetic energy on Ba; and the lowest mode of the waves that double the cell, at Z, is 34 cm⁻¹, moving the atoms mostly perpendicular to c, with 34% of its kinetic energy on Ba, 34% on Ca, 20% on Cu and 12% on N. Under 40 cm⁻¹ the fit can be off by tens of cm⁻¹, and can hide a weak instability. A mode can be low because its atoms are heavy, so these shares needn't show which atom is held most loosely.", "A separate calculation of its harmonic spectrum, by frozen waves, found no imaginary mode at its own wavevectors.", "The remaining notes are on the crystal's structure and ground state.", "In r²SCAN, a gap as narrow as this crystal's is often half the real one, or less."]}, "run_times": {"this_property": ["Drawing of randomly displaced supercells: 2 s on 4 vCPUs (AMD EPYC).", "r²SCAN single point, 36 runs: from 90 s (132 atoms, 12 k-points) to 7.8 min (220 atoms, 2×2×2 k-mesh) on 16 vCPUs, summing to 2.4 h.", "r²SCAN DFPT permittivity and Born charges with their ground state (44 atoms, 75 k-points, further k-points of its own for the field's response): 3.4 min on 16 vCPUs (AMD EPYC).", "phono3py and FourPhonon, phonon Boltzmann transport with three-phonon scattering and randomly sampled four-phonon processes, after a fit of force constants to given forces (44 atoms, 75 three-phonon q-points): 4.4 min on 16 vCPUs (AMD EPYC).", "Together these used 40 vCPU-hours."]}}